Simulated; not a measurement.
{"material": "monolayer phosphorene on Os(10-10)", "family": "contacts to monolayer semiconductors", "design": {"channel": "phosphorene", "contact": "Os", "face": "(10-10)"}, "system": "monolayer phosphorene on Os(10-10)", "channel": "phosphorene", "contact": "Os", "contact_structure": "hcp", "contact_face": "(10-10)", "method": "One unstrained sheet on a slab of the contact, relaxed in r²SCAN+rVV10 by our DFT code, with 0.1 eV of Gaussian smearing, from a structure that the learned potential PET-MAD had chosen and relaxed. The free sheet's HSE06 band edges, with spin–orbit shifts from r²SCAN in VASP, are placed by the electrostatic potential at the sheet's innermost atoms. The values are the cells' weighted mean.", "check_against_measurements": {"summary": "Against published spectra of 18 monolayers on clean conductors (such as those of Bruix et al.), hole barriers were 0.20 eV off (root mean square, and 0.64 at worst), and the change from one channel to another 0.13 eV off, while three monolayer transistors' electron barriers (Xing et al. and Liu et al.) were 0.16 to 0.63 eV under the calculated ones. The change from one contact to another is much less sure: in those spectra it was 0.23 eV off, no better than predicting no change (0.20), and in devices, mostly of thicker flakes that were calculated as one sheet, it was 0.34 eV off against 0.42, a gain that rests on one laboratory's series, with only 5 of 14 large calculated changes measured at half their size or more. One more measured contact gave no result, as its relaxation didn't settle. A later comparison, with one spectrum each of MoSSe, WSSe, PtTe₂, phosphorene, arsenene and PbI₂ (such as that of Sakano et al.), was worse: their hole barriers were 0.38 eV off (0.73 for phosphorene), and a change of channel 0.41 eV, against 0.73 for predicting none. Beyond those, only the dichalcogenides of Mo and W, PtSe₂, InSe and GaSe were compared. The other properties, the metallic compounds and most of the other contacts weren't.", "properties": {"electron barrier": {"bar": "missed, with an error of 0.23 eV in a change of contact in spectra, against 0.20 for predicting no change, though it met the bar in devices and, over all the spectra, for a change of channel", "least_change_taken_as_resolved": "0.45 eV"}, "hole barrier": {"bar": "missed, with an error of 0.23 eV in a change of contact in spectra, against 0.20 for predicting no change, though it met the bar in devices and, over all the spectra, for a change of channel", "least_change_taken_as_resolved": "0.45 eV"}}, "failed": {"a barrier's change between two contacts, against spectra": "an error in a change of 0.23 eV, against a bar of 0.40 and 0.20 for predicting no change, though it beat that against devices"}}, "limits": "This is an ideal, clean and static contact to an undoped sheet, unlike a metal that is evaporated straight onto one. The free sheet's edges are moved rigidly, which leaves out the contact's screening of the gap and the mixing of their states. Barriers read from transistors can be far lower. Only pure Fe, Co and Ni have spin, and no charge density wave is looked for, though a contact's free top layer can relax into one. The sheet can shift one thin slab's work function by up to about 0.3 eV.", "caution": "Some of these results are doubtful; see the notes after them.", "definitions": "The electron barrier is the sheet's conduction edge less the Fermi level, and the hole barrier the Fermi level less its valence edge. The spacing is between the two facing planes of atoms. The work of separation parts the two without letting either relax.", "free_sheet": {"structure": "black phosphorus", "lattice_A": [3.287, 4.587], "ionisation_energy_eV": 5.432, "electron_affinity_eV": 3.915}, "values": {"electron_barrier_eV": 0.803, "hole_barrier_eV": 0.715, "work_function_of_slab_underside_eV": 5.207, "vacuum_level_change_on_adding_sheet_eV": -0.461, "rigid_work_of_separation_J_per_m2": 5.127, "spacing_between_outer_planes_A": 1.766}, "cells": [{"contact_thickness": "8 planes", "contact_strains": [0.0196, -0.0227], "area_A2": 105.52, "weight": 0.5, "values": {"electron_barrier_eV": 0.807, "hole_barrier_eV": 0.71, "work_function_of_slab_underside_eV": 5.256, "vacuum_level_change_on_adding_sheet_eV": -0.498, "rigid_work_of_separation_J_per_m2": 5.133, "spacing_between_outer_planes_A": 1.769}, "largest_force_eV_per_A": 0.026, "structure_from_learned_potential": {"cell_A": [[-6.573, 4.587, 0.0], [-9.86, -9.173, 0.0], [0.0, 0.0, 26.113]], "symbols": ["P", "P", "P", "P", "P", "P", "P", "P", "P", "P", "P", "P", "P", "P", "P", "P", "P", "P", "P", "P", "P", "P", "P", "P", "P", "P", "P", "P", "Os", "Os", "Os", "Os", "Os", "Os", "Os", "Os", "Os", "Os", "Os", "Os", "Os", "Os", "Os", "Os", "Os", "Os", "Os", "Os", "Os", "Os", "Os", "Os", "Os", "Os", "Os", "Os", "Os", "Os", "Os", "Os", "Os", "Os", "Os", "Os", "Os", "Os", "Os", "Os", "Os", "Os", "Os", "Os", "Os", "Os", "Os", "Os", "Os", "Os", "Os", "Os", "Os", "Os", "Os", "Os", "Os", "Os", "Os", "Os", "Os", "Os", "Os", "Os", "Os", "Os", "Os", "Os", "Os", "Os", "Os", "Os"], "positions_A": [[-29.29, -8.163, 19.114], [-27.634, -6.803, 18.893], [-27.673, -5.886, 16.782], [-28.864, -4.114, 16.114], [-25.953, -8.209, 18.699], [-24.308, -6.631, 17.995], [-24.667, -6.87, 15.82], [-25.863, -4.651, 16.884], [-25.896, -3.503, 18.787], [-24.36, -1.996, 18.273], [-24.342, -1.795, 15.958], [-25.853, 0.273, 16.827], [-22.684, -8.142, 18.322], [-21.074, -6.751, 18.829], [-20.94, -5.696, 16.87], [-22.871, -4.828, 17.042], [-22.789, -3.426, 18.753], [-21.097, -2.025, 18.909], [-21.035, -0.935, 16.971], [-22.377, 0.765, 16.887], [-19.492, -3.536, 18.904], [-17.916, -2.021, 18.901], [-18.072, -1.537, 16.697], [-19.337, 0.221, 16.034], [-16.206, -3.455, 19.068], [-14.397, -2.073, 19.057], [-14.748, -1.845, 16.808], [-16.3, -0.295, 16.842], [-0.046, -0.034, 14.807], [-2.229, 1.543, 14.964], [-4.794, -2.15, 14.845], [-7.28, -5.592, 14.826], [-4.414, 3.051, 14.737], [-6.92, -0.506, 14.746], [-9.438, -4.027, 14.765], [-9.096, 1.046, 14.839], [-11.686, -2.576, 14.853], [-6.744, 2.023, 13.98], [-2.425, -1.01, 13.98], [-11.482, -0.034, 13.943], [-14.065, -3.545, 13.96], [-4.558, 0.505, 13.967], [-7.101, -3.076, 13.938], [-9.684, -6.629, 13.954], [-9.335, -1.491, 13.94], [-11.856, -5.108, 13.959], [-5.478, 3.822, 12.426], [-1.096, 0.764, 12.426], [-3.652, -2.803, 12.426], [-12.781, -1.784, 12.426], [-3.287, 2.293, 12.426], [-5.843, -1.274, 12.426], [-8.399, -4.841, 12.426], [-8.034, 0.255, 12.426], [-10.59, -3.312, 12.426], [-5.66, 1.274, 11.631], [-7.851, 2.803, 11.631], [-10.408, -0.764, 11.631], [-12.964, -4.332, 11.631], [-3.469, -0.255, 11.631], [-6.026, -3.822, 11.631], [-8.582, -7.389, 11.631], [-8.217, -2.293, 11.631], [-10.773, -5.861, 11.631], [-4.382, 3.058, 10.02], [0.0, 0.0, 10.02], [-9.13, 1.019, 10.02], [-11.686, -2.548, 10.02], [-2.191, 1.529, 10.02], [-4.747, -2.038, 10.02], [-7.304, -5.606, 10.02], [-6.938, -0.51, 10.02], [-9.495, -4.077, 10.02], [-4.565, 0.51, 9.229], [-6.756, 2.038, 9.229], [-9.312, -1.529, 9.229], [-11.868, -5.096, 9.229], [-2.374, -1.019, 9.229], [-11.503, 0.0, 9.229], [-14.06, -3.567, 9.229], [-7.121, -3.058, 9.229], [-9.677, -6.625, 9.229], [-3.287, 2.293, 7.67], [-5.478, 3.822, 7.67], [-8.034, 0.255, 7.67], [-10.59, -3.312, 7.67], [-1.096, 0.764, 7.67], [-3.652, -2.803, 7.67], [-12.781, -1.784, 7.67], [-5.843, -1.274, 7.67], [-8.399, -4.841, 7.67], [-3.469, -0.255, 7.0], [-5.66, 1.274, 7.0], [-8.217, -2.293, 7.0], [-10.773, -5.861, 7.0], [-7.851, 2.803, 7.0], [-10.408, -0.764, 7.0], [-12.964, -4.332, 7.0], [-6.026, -3.822, 7.0], [-8.582, -7.389, 7.0]]}, "structure_after_dft": {"cell_A": [[-6.573, 4.587, 0.0], [-9.86, -9.173, 0.0], [0.0, 0.0, 26.113]], "symbols": ["P", "P", "P", "P", "P", "P", "P", "P", "P", "P", "P", "P", "P", "P", "P", "P", "P", "P", "P", "P", "P", "P", "P", "P", "P", "P", "P", "P", "Os", "Os", "Os", "Os", "Os", "Os", "Os", "Os", "Os", "Os", "Os", "Os", "Os", "Os", "Os", "Os", "Os", "Os", "Os", "Os", "Os", "Os", "Os", "Os", "Os", "Os", "Os", "Os", "Os", "Os", "Os", "Os", "Os", "Os", "Os", "Os", "Os", "Os", "Os", "Os", "Os", "Os", "Os", "Os", "Os", "Os", "Os", "Os", "Os", "Os", "Os", "Os", "Os", "Os", "Os", "Os", "Os", "Os", "Os", "Os", "Os", "Os", "Os", "Os", "Os", "Os", "Os", "Os", "Os", "Os", "Os", "Os"], "positions_A": [[-29.419, -8.132, 18.546], [-27.718, -6.78, 18.739], [-27.699, -5.839, 16.692], [-28.903, -3.999, 16.025], [-26.046, -8.25, 18.671], [-24.385, -6.728, 18.094], [-24.722, -6.85, 15.864], [-25.901, -4.615, 16.798], [-25.943, -3.538, 18.726], [-24.37, -2.039, 18.245], [-24.333, -1.884, 15.923], [-25.854, 0.279, 16.884], [-22.73, -8.197, 18.258], [-21.115, -6.78, 18.769], [-20.961, -5.682, 16.862], [-22.913, -4.865, 17.07], [-22.866, -3.533, 18.815], [-21.229, -2.058, 18.944], [-21.47, -1.192, 16.955], [-22.43, 0.752, 16.839], [-19.575, -3.52, 18.925], [-18.038, -1.984, 18.914], [-18.315, -1.394, 16.679], [-19.41, 0.498, 16.077], [-16.328, -3.404, 18.98], [-14.529, -2.017, 18.931], [-14.95, -1.783, 16.712], [-16.476, -0.255, 16.817], [-0.046, -0.026, 14.777], [-2.22, 1.58, 15.006], [-4.791, -2.093, 14.83], [-7.297, -5.591, 14.822], [-4.433, 3.024, 14.78], [-6.945, -0.525, 14.782], [-9.459, -4.027, 14.754], [-9.116, 1.046, 14.789], [-11.669, -2.545, 14.806], [-6.74, 2.02, 13.978], [-2.425, -0.993, 13.979], [-11.495, -0.013, 13.922], [-14.064, -3.573, 14.008], [-4.564, 0.51, 13.957], [-7.109, -3.054, 13.959], [-9.682, -6.63, 13.974], [-9.318, -1.494, 13.922], [-11.868, -5.11, 13.968], [-5.478, 3.822, 12.455], [-1.096, 0.764, 12.455], [-3.652, -2.803, 12.455], [-12.781, -1.784, 12.455], [-3.287, 2.293, 12.455], [-5.843, -1.274, 12.455], [-8.399, -4.841, 12.455], [-8.034, 0.255, 12.455], [-10.59, -3.312, 12.455], [-5.66, 1.274, 11.654], [-7.851, 2.803, 11.654], [-10.408, -0.764, 11.654], [-12.964, -4.332, 11.654], [-3.469, -0.255, 11.654], [-6.026, -3.822, 11.654], [-8.582, -7.389, 11.654], [-8.217, -2.293, 11.654], [-10.773, -5.861, 11.654], [-4.382, 3.058, 10.036], [0.0, 0.0, 10.036], [-9.13, 1.019, 10.036], [-11.686, -2.548, 10.036], [-2.191, 1.529, 10.036], [-4.747, -2.038, 10.036], [-7.304, -5.606, 10.036], [-6.938, -0.51, 10.036], [-9.495, -4.077, 10.036], [-4.565, 0.51, 9.264], [-6.756, 2.038, 9.264], [-9.312, -1.529, 9.264], [-11.868, -5.096, 9.264], [-2.374, -1.019, 9.264], [-11.503, 0.0, 9.264], [-14.06, -3.567, 9.264], [-7.121, -3.058, 9.264], [-9.677, -6.625, 9.264], [-3.287, 2.293, 7.684], [-5.478, 3.822, 7.684], [-8.034, 0.255, 7.684], [-10.59, -3.312, 7.684], [-1.096, 0.764, 7.684], [-3.652, -2.803, 7.684], [-12.781, -1.784, 7.684], [-5.843, -1.274, 7.684], [-8.399, -4.841, 7.684], [-3.469, -0.255, 7.033], [-5.66, 1.274, 7.033], [-8.217, -2.293, 7.033], [-10.773, -5.861, 7.033], [-7.851, 2.803, 7.033], [-10.408, -0.764, 7.033], [-12.964, -4.332, 7.033], [-6.026, -3.822, 7.033], [-8.582, -7.389, 7.033]]}}, {"contact_thickness": "10 planes", "contact_strains": [0.0196, -0.0227], "area_A2": 105.52, "weight": 0.5, "values": {"electron_barrier_eV": 0.798, "hole_barrier_eV": 0.719, "work_function_of_slab_underside_eV": 5.158, "vacuum_level_change_on_adding_sheet_eV": -0.424, "rigid_work_of_separation_J_per_m2": 5.12, "spacing_between_outer_planes_A": 1.762}, "largest_force_eV_per_A": 0.019, "structure_from_learned_potential": {"cell_A": [[-6.573, 4.587, 0.0], [-9.86, -9.173, 0.0], [0.0, 0.0, 28.496]], "symbols": ["P", "P", "P", "P", "P", "P", "P", "P", "P", "P", "P", "P", "P", "P", "P", "P", "P", "P", "P", "P", "P", "P", "P", "P", "P", "P", "P", "P", "Os", "Os", "Os", "Os", "Os", "Os", "Os", "Os", "Os", "Os", "Os", "Os", "Os", "Os", "Os", "Os", "Os", "Os", "Os", "Os", "Os", "Os", "Os", "Os", "Os", "Os", "Os", "Os", "Os", "Os", "Os", "Os", "Os", "Os", "Os", "Os", "Os", "Os", "Os", "Os", "Os", "Os", "Os", "Os", "Os", "Os", "Os", "Os", "Os", "Os", "Os", "Os", "Os", "Os", "Os", "Os", "Os", "Os", "Os", "Os", "Os", "Os", "Os", "Os", "Os", "Os", "Os", "Os", "Os", "Os", "Os", "Os", "Os", "Os", "Os", "Os", "Os", "Os", "Os", "Os", "Os", "Os", "Os", "Os", "Os", "Os", "Os", "Os", "Os", "Os"], "positions_A": [[-29.302, -8.064, 21.496], [-27.662, -6.7, 21.223], [-27.703, -5.83, 19.108], [-28.893, -4.042, 18.442], [-26.006, -8.146, 21.076], [-24.361, -6.625, 20.365], [-24.695, -6.85, 18.191], [-25.892, -4.61, 19.253], [-25.93, -3.434, 21.139], [-24.388, -1.94, 20.607], [-24.325, -1.812, 18.302], [-25.874, 0.313, 19.262], [-22.718, -8.112, 20.651], [-21.12, -6.702, 21.167], [-20.964, -5.645, 19.214], [-22.899, -4.79, 19.418], [-22.832, -3.388, 21.123], [-21.155, -1.974, 21.314], [-21.06, -0.909, 19.363], [-22.388, 0.805, 19.254], [-19.561, -3.496, 21.321], [-17.955, -2.01, 21.312], [-18.097, -1.522, 19.106], [-19.341, 0.233, 18.422], [-16.234, -3.43, 21.438], [-14.447, -2.007, 21.453], [-14.766, -1.795, 19.203], [-16.33, -0.264, 19.229], [-0.044, -0.014, 17.183], [-2.231, 1.557, 17.37], [-4.798, -2.124, 17.212], [-7.292, -5.589, 17.201], [-4.414, 3.059, 17.128], [-6.932, -0.501, 17.122], [-9.455, -4.02, 17.145], [-9.109, 1.052, 17.195], [-11.694, -2.572, 17.223], [-6.741, 2.027, 16.36], [-2.424, -0.997, 16.363], [-11.486, -0.026, 16.306], [-14.068, -3.541, 16.343], [-4.561, 0.514, 16.347], [-7.104, -3.062, 16.325], [-9.691, -6.621, 16.332], [-9.338, -1.49, 16.312], [-11.863, -5.106, 16.341], [-5.478, 3.822, 14.809], [-1.096, 0.764, 14.809], [-3.652, -2.803, 14.809], [-12.781, -1.784, 14.809], [-3.287, 2.293, 14.809], [-5.843, -1.274, 14.809], [-8.399, -4.841, 14.809], [-8.034, 0.255, 14.809], [-10.59, -3.312, 14.809], [-5.66, 1.274, 14.004], [-7.851, 2.803, 14.004], [-10.408, -0.764, 14.004], [-12.964, -4.332, 14.004], [-3.469, -0.255, 14.004], [-6.026, -3.822, 14.004], [-8.582, -7.389, 14.004], [-8.217, -2.293, 14.004], [-10.773, -5.861, 14.004], [-4.382, 3.058, 12.419], [0.0, 0.0, 12.419], [-9.13, 1.019, 12.419], [-11.686, -2.548, 12.419], [-2.191, 1.529, 12.419], [-4.747, -2.038, 12.419], [-7.304, -5.606, 12.419], [-6.938, -0.51, 12.419], [-9.495, -4.077, 12.419], [-4.565, 0.51, 11.625], [-6.756, 2.038, 11.625], [-9.312, -1.529, 11.625], [-11.868, -5.096, 11.625], [-2.374, -1.019, 11.625], [-11.503, 0.0, 11.625], [-14.06, -3.567, 11.625], [-7.121, -3.058, 11.625], [-9.677, -6.625, 11.625], [-3.287, 2.293, 10.021], [-5.478, 3.822, 10.021], [-8.034, 0.255, 10.021], [-10.59, -3.312, 10.021], [-1.096, 0.764, 10.021], [-3.652, -2.803, 10.021], [-12.781, -1.784, 10.021], [-5.843, -1.274, 10.021], [-8.399, -4.841, 10.021], [-3.469, -0.255, 9.231], [-5.66, 1.274, 9.231], [-8.217, -2.293, 9.231], [-10.773, -5.861, 9.231], [-7.851, 2.803, 9.231], [-10.408, -0.764, 9.231], [-12.964, -4.332, 9.231], [-6.026, -3.822, 9.231], [-8.582, -7.389, 9.231], [-2.191, 1.529, 7.668], [-4.382, 3.058, 7.668], [-6.938, -0.51, 7.668], [-9.495, -4.077, 7.668], [0.0, 0.0, 7.668], [-9.13, 1.019, 7.668], [-11.686, -2.548, 7.668], [-4.747, -2.038, 7.668], [-7.304, -5.606, 7.668], [-2.374, -1.019, 7.0], [-4.565, 0.51, 7.0], [-7.121, -3.058, 7.0], [-9.677, -6.625, 7.0], [-6.756, 2.038, 7.0], [-9.312, -1.529, 7.0], [-11.868, -5.096, 7.0], [-11.503, 0.0, 7.0], [-14.06, -3.567, 7.0]]}, "structure_after_dft": {"cell_A": [[-6.573, 4.587, 0.0], [-9.86, -9.173, 0.0], [0.0, 0.0, 28.496]], "symbols": ["P", "P", "P", "P", "P", "P", "P", "P", "P", "P", "P", "P", "P", "P", "P", "P", "P", "P", "P", "P", "P", "P", "P", "P", "P", "P", "P", "P", "Os", "Os", "Os", "Os", "Os", "Os", "Os", "Os", "Os", "Os", "Os", "Os", "Os", "Os", "Os", "Os", "Os", "Os", "Os", "Os", "Os", "Os", "Os", "Os", "Os", "Os", "Os", "Os", "Os", "Os", "Os", "Os", "Os", "Os", "Os", "Os", "Os", "Os", "Os", "Os", "Os", "Os", "Os", "Os", "Os", "Os", "Os", "Os", "Os", "Os", "Os", "Os", "Os", "Os", "Os", "Os", "Os", "Os", "Os", "Os", "Os", "Os", "Os", "Os", "Os", "Os", "Os", "Os", "Os", "Os", "Os", "Os", "Os", "Os", "Os", "Os", "Os", "Os", "Os", "Os", "Os", "Os", "Os", "Os", "Os", "Os", "Os", "Os", "Os", "Os"], "positions_A": [[-29.422, -8.14, 20.904], [-27.728, -6.78, 21.091], [-27.706, -5.836, 19.042], [-28.907, -3.992, 18.398], [-26.056, -8.255, 21.027], [-24.402, -6.742, 20.458], [-24.727, -6.849, 18.234], [-25.906, -4.619, 19.147], [-25.955, -3.543, 21.08], [-24.394, -2.035, 20.608], [-24.333, -1.89, 18.288], [-25.862, 0.294, 19.269], [-22.737, -8.199, 20.624], [-21.123, -6.778, 21.137], [-20.961, -5.675, 19.233], [-22.905, -4.843, 19.42], [-22.879, -3.523, 21.169], [-21.262, -2.024, 21.311], [-21.449, -1.158, 19.32], [-22.446, 0.769, 19.2], [-19.605, -3.491, 21.296], [-18.051, -1.969, 21.28], [-18.312, -1.395, 19.051], [-19.406, 0.498, 18.43], [-16.347, -3.401, 21.342], [-14.531, -2.025, 21.303], [-14.931, -1.785, 19.09], [-16.469, -0.267, 19.174], [-0.054, -0.028, 17.148], [-2.22, 1.579, 17.387], [-4.793, -2.101, 17.21], [-7.296, -5.587, 17.202], [-4.43, 3.032, 17.154], [-6.95, -0.528, 17.15], [-9.457, -4.023, 17.123], [-9.116, 1.044, 17.147], [-11.667, -2.542, 17.166], [-6.738, 2.022, 16.346], [-2.427, -0.995, 16.352], [-11.495, -0.011, 16.284], [-14.07, -3.571, 16.371], [-4.56, 0.513, 16.317], [-7.107, -3.054, 16.328], [-9.685, -6.63, 16.328], [-9.318, -1.496, 16.284], [-11.87, -5.11, 16.333], [-5.478, 3.822, 14.816], [-1.096, 0.764, 14.816], [-3.652, -2.803, 14.816], [-12.781, -1.784, 14.816], [-3.287, 2.293, 14.816], [-5.843, -1.274, 14.816], [-8.399, -4.841, 14.816], [-8.034, 0.255, 14.816], [-10.59, -3.312, 14.816], [-5.66, 1.274, 14.017], [-7.851, 2.803, 14.017], [-10.408, -0.764, 14.017], [-12.964, -4.332, 14.017], [-3.469, -0.255, 14.017], [-6.026, -3.822, 14.017], [-8.582, -7.389, 14.017], [-8.217, -2.293, 14.017], [-10.773, -5.861, 14.017], [-4.382, 3.058, 12.434], [0.0, 0.0, 12.434], [-9.13, 1.019, 12.434], [-11.686, -2.548, 12.434], [-2.191, 1.529, 12.434], [-4.747, -2.038, 12.434], [-7.304, -5.606, 12.434], [-6.938, -0.51, 12.434], [-9.495, -4.077, 12.434], [-4.565, 0.51, 11.645], [-6.756, 2.038, 11.645], [-9.312, -1.529, 11.645], [-11.868, -5.096, 11.645], [-2.374, -1.019, 11.645], [-11.503, 0.0, 11.645], [-14.06, -3.567, 11.645], [-7.121, -3.058, 11.645], [-9.677, -6.625, 11.645], [-3.287, 2.293, 10.056], [-5.478, 3.822, 10.056], [-8.034, 0.255, 10.056], [-10.59, -3.312, 10.056], [-1.096, 0.764, 10.056], [-3.652, -2.803, 10.056], [-12.781, -1.784, 10.056], [-5.843, -1.274, 10.056], [-8.399, -4.841, 10.056], [-3.469, -0.255, 9.271], [-5.66, 1.274, 9.271], [-8.217, -2.293, 9.271], [-10.773, -5.861, 9.271], [-7.851, 2.803, 9.271], [-10.408, -0.764, 9.271], [-12.964, -4.332, 9.271], [-6.026, -3.822, 9.271], [-8.582, -7.389, 9.271], [-2.191, 1.529, 7.685], [-4.382, 3.058, 7.685], [-6.938, -0.51, 7.685], [-9.495, -4.077, 7.685], [0.0, 0.0, 7.685], [-9.13, 1.019, 7.685], [-11.686, -2.548, 7.685], [-4.747, -2.038, 7.685], [-7.304, -5.606, 7.685], [-2.374, -1.019, 7.036], [-4.565, 0.51, 7.036], [-7.121, -3.058, 7.036], [-9.677, -6.625, 7.036], [-6.756, 2.038, 7.036], [-9.312, -1.529, 7.036], [-11.868, -5.096, 7.036], [-11.503, 0.0, 7.036], [-14.06, -3.567, 7.036]]}}], "notes_on_the_results": {"notes": ["in the first cell, the atoms of the sheet's lowest plane lie from 1.05 to 2.25 Å over the contact's top plane, and the barriers are means over places that differ by up to 0.15 eV", "in the second cell, the atoms of the sheet's lowest plane lie from 1.05 to 2.23 Å over the contact's top plane, and the barriers are means over places that differ by up to 0.18 eV", "a bond in the sheet has changed by over 10%, so the barriers only say where the free sheet's edges would lie"]}, "run_times": ["starting structure from the learned potential PET-MAD, 2 runs (100 to 118 atoms): 145 to 166 s each on 16 vCPUs (AMD EPYC).", "r²SCAN+rVV10 relaxation in our DFT code, 2 runs (100 to 118 atoms): 887 to 1,924 s each on 60 vCPUs (AMD EPYC, Intel Xeon).", "r²SCAN+rVV10 single point in our DFT code, 2 runs (100 to 118 atoms): 152 to 249 s each on 60 vCPUs (AMD EPYC, Intel Xeon).", "r²SCAN+rVV10 single points on the whole and its two parts in our DFT code, 2 runs (100 to 118 atoms): 183 to 408 s each on 60 vCPUs (AMD EPYC, Intel Xeon)."]}